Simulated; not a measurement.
{"formula": "MgHfCoRh", "space_group": "F-43m", "property": "orbital make-up of the electronic states", "method": {"name": "r²SCAN, with Löwdin's projections of the states", "program": "our DFT code", "known_error": "In our tests on 61 crystals, our DFT code and VASP agreed within 0.05 eV on a centre and 1 point on a share nine times in ten, but another choice of orbitals often changes a share by 10 to 60% of itself, and typically moves a centre by 0.1 eV, or by 0.3 for an early metal's d and 0.7 for a metal's p."}, "notes": ["Our DFT code projects the states on free atoms' orbitals, made orthogonal by Löwdin's method, and our own script averages over energy, so counts and shares are approximate.", "A shell's centre is the mean energy of the middle 80% of its filled states, over all its element's atoms, and its marks are the means around their 10% and 90% points. Its count includes its share of the bonds, so a formally empty shell has one too.", "Energies are from the Fermi level, and states are counted down to −12 eV, or −17 for Hf 5d. A shell may have gaps between its marks, so its centre is a mean and needn't be a level. Weight in a distant band can pull a mark far out, and the centre too.", "Densities of states are of both spins, and are converged to about 5%, except beside narrow peaks and in dips. Those at the Fermi level are averaged over about 0.1 eV, so beside a steep edge they take in its tail.", "The rest of the states lies in shells that aren't named, such as most elements' outer s, or in no orbital, as between the atoms. Most metals' empty p shells aren't projected on, so their neighbours' counts and shares take in part of that weight.", "These states are calculated without spin–orbit coupling, which would split Hf 5d.", "The remaining notes are on the crystal's structure and ground state.", "r²SCAN puts the magnetic metals Cr, Fe and Co too low in energy beside many of their compounds, so one that has been made can seem unstable, most of all where that element is among its competing phases.", "A non-collinear magnetic order, of which none was calculated, may be lower.", "r²SCAN can give a metal moments that are too large, or that the real one lacks, and can choose the wrong order."], "caution": "The crystal's structure or ground state is in some doubt; see the notes after the results.", "values": {"filled_shells": {"Hf 5d": {"electrons_per_atom": 3.2, "centre_eV": -2.49, "lower_mark_eV": -4.4, "upper_mark_eV": -0.5}, "Co 3d": {"electrons_per_atom": 8.0, "centre_eV": -1.62, "lower_mark_eV": -3.1, "upper_mark_eV": -0.7}, "Rh 4d": {"electrons_per_atom": 8.5, "centre_eV": -2.85, "lower_mark_eV": -4.1, "upper_mark_eV": -1.4}}, "states_at_the_fermi_level_per_eV_per_atom": 0.37, "mean_states_per_eV_per_atom_in_ranges_from_the_fermi_level": {"−1.5 to 0 eV": 1.07, "−0.3 to 0 eV": 0.34, "0 to 0.3 eV": 0.36, "0 to 1.5 eV": 0.44}, "shares_at_the_fermi_level_percent": {"Hf 5d": 33, "Co 3d": 18, "Rh 4d": 15, "the rest": 34}, "states_at_the_fermi_level_per_eV_per_atom_of_its_element": {"Hf 5d": 0.49, "Co 3d": 0.26, "Rh 4d": 0.22}}, "structure": {"cell": {"a": 6.256}, "sites": [["Mg", "4a", 0, 0, 0], ["Hf", "4b", 0.5, 0.5, 0.5], ["Co", "4c", 0.25, 0.25, 0.25], ["Rh", "4d", 0.75, 0.75, 0.75]], "relaxed_in": "r²SCAN", "starting_structure": "a calculated one from the Alexandria database"}, "ground_state": {"method": "r²SCAN", "program": "our DFT code", "energy_above_hull_meV_per_atom": 71, "magnetic_order": "antiferromagnetic"}, "notes_on_the_results": {"notes": ["Within 1.5 eV of the Fermi level the density of states, per eV and atom and averaged over about 0.1 eV, is highest (2.06) at −1.10 eV. It stays above half of that from −1.33 to −0.48 eV. Within 1.5 eV of the Fermi level it is lowest (0.30) at +0.85 eV.", "The remaining notes are on the crystal's structure and ground state.", "In its magnetic order, a distortion strains the crystal by up to 0.5%, which is averaged out in the structure that is given."]}, "run_times": {"this_property": ["Our DFT code, r²SCAN single point with density of states, 2 runs (8 atoms, 384 k-points, 2,475-point k-mesh for the density of states, spin-polarised): 42 to 88 s each on 16 vCPUs (Intel Xeon)."]}}